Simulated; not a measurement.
{"formula": "Sr6N3HI2", "space_group": "P-3m1", "property": "electric field gradients and quadrupole couplings", "method": {"name": "r²SCAN+rVV10", "program": "dft", "known_error": "In our tests on 74 crystals, 83 quadrupole couplings of various elements lay typically 10% from the measured ones, and within 25% four times in five, though small ones can be far off."}, "notes": ["The gradients are for atoms at rest. Vzz is the tensor's principal value of largest size. A coupling is the size of eQVzz/h, for the isotope's tabulated quadrupole moment Q (Stone, IAEA, INDC(NDS)-0833, 2021). A site's number counts its element's sites in the structure's order.", "Spin–orbit coupling is left out, which can move the gradients at and beside I. In our tests it moved some heavy elements' by next to nothing, and Bi's in Bi₂Se₃ by over half.", "Our tests had no ²H, and no ¹⁴N in a molecule. Where water or a CH₃, NH₃ or NH₄ group turns, a measured coupling is an average, and can be far smaller.", "The remaining notes are on the crystal's structure and ground state.", "The gap in r²SCAN+rVV10 is typically 20 to 30% too narrow, by our tests."], "structure": {"cell": {"a": 3.937, "c": 21.612}, "sites": [["Sr", "2c", 0, 0, 0.2978], ["Sr", "2d", "1/3", "2/3", 0.0612], ["Sr", "2d", "1/3", "2/3", 0.5797], ["N", "1a", 0, 0, 0], ["N", "2d", "1/3", "2/3", 0.3589], ["H", "1b", 0, 0, 0.5], ["I", "2d", "1/3", "2/3", 0.8205]], "relaxed_in": "r²SCAN+rVV10", "starting_structure": "a calculated one, made by putting other elements into a structure from the Materials Project or the Crystallography Open Database and relaxing it with the learned potential PET-OMat"}, "values": {"sites": {"Sr1": {"Vzz_1e21_V_per_m2": 3.16, "asymmetry": 0.0, "isotope": "87Sr", "quadrupole_coupling_size_MHz": 23.3, "highest_NQR_line_MHz": 3.89}, "Sr2": {"Vzz_1e21_V_per_m2": 3.07, "asymmetry": 0.0, "isotope": "87Sr", "quadrupole_coupling_size_MHz": 22.6, "highest_NQR_line_MHz": 3.77}, "Sr3": {"Vzz_1e21_V_per_m2": 6.22, "asymmetry": 0.0, "isotope": "87Sr", "quadrupole_coupling_size_MHz": 45.8, "highest_NQR_line_MHz": 7.64}, "N1": {"Vzz_1e21_V_per_m2": 1.14, "asymmetry": 0.0, "isotope": "14N", "quadrupole_coupling_size_MHz": 0.561, "highest_NQR_line_MHz": 0.421}, "N2": {"Vzz_1e21_V_per_m2": 1.25, "asymmetry": 0.0, "isotope": "14N", "quadrupole_coupling_size_MHz": 0.62, "highest_NQR_line_MHz": 0.465}, "H": {"Vzz_1e21_V_per_m2": 0.0}, "I": {"Vzz_1e21_V_per_m2": 19.6, "asymmetry": 0.0, "Vzz_axis": "along c", "isotope": "127I", "quadrupole_coupling_size_MHz": 326, "highest_NQR_line_MHz": 97.9}}}, "ground_state": {"method": "r²SCAN+rVV10", "program": "dft", "energy_above_hull_meV_per_atom": 9, "magnetic_order": "none"}, "notes_on_the_results": {"notes": ["By Löwdin's projections, I's p orbital along the axis of Vzz holds 1.68 electrons, and the two across it 1.79 each on average. These counts move charge from anions to cations, so they compare only between sites with like neighbours, and to about 0.03 electron. In our tests an imbalance of under 0.2 electron followed the gradient poorly.", "At H, Vzz is under 0.005 in size, and is counted as zero."]}, "run_times": {"this_property": ["r²SCAN+rVV10 single point with electric field gradients (12 atoms, 200 k-points): 15 s on 4 vCPUs (Intel Xeon).", "r²SCAN+rVV10 single point (12 atoms, 200 k-points): 23 s on 4 vCPUs (Intel Xeon).", "Together these used 2.5 vCPU-minutes."]}}